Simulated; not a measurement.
{"formula": "Ni6Cu5Zn", "space_group": "Immm", "property": "magnetocrystalline anisotropy and orbital moments", "method": {"name": "r²SCAN with spin–orbit coupling, in the projected form, by second variation, summed by tetrahedra, without the spins' canting", "program": "dft", "known_error": "On 20 ferromagnetic metals in our tests, given their measured structures and orders, it had the measured easy direction for 16 and the anisotropy constant within a factor of two for 10, but another order can reverse its sign. r²SCAN has no unique form for spins that can tilt. On 60 random magnets with small cells, in the DFT code but with smearing, older PAW data and coarser k-meshes, the spin–orbit part in its multicollinear form, which we trust less, differed from the projected form's by a median of 21%, and had the other sign for 6."}, "notes": ["The anisotropy is for 0 K, and includes the dipolar energy. We haven't tested the orbital moments against measurements.", "An element's sites are numbered as they come in the structure."], "caution": "Some of these results are doubtful; see the notes after them.", "structure": {"cell": {"a": 3.566, "b": 6.933, "c": 10.68}, "sites": [["Ni", "4g", 0, 0.2495, 0], ["Ni", "8l", 0, 0.2502, 0.3328], ["Cu", "2b", 0, 0.5, 0.5], ["Cu", "4i", 0, 0, 0.1662], ["Cu", "4j", 0.5, 0, 0.3312], ["Zn", "2c", 0.5, 0.5, 0]], "relaxed_in": "r²SCAN", "starting_structure": "a calculated one from the Alexandria database"}, "values": {"anisotropy_constant_MJ_per_m3": 0.036, "anisotropy_energy_meV_per_magnetic_atom": 0.005, "easy_axis": "a", "hard_axis": "b", "direction_is_clear_of_the_k_point_error": false, "spin_magnetisation_T": 0.14, "orbital_moments_μB": {"spins along a": {"Ni1": 0.022, "Ni2": 0.025, "Cu1": 0.002}, "spins along c": {"Ni1": 0.022, "Ni2": 0.026, "Cu1": 0.001}}}, "ground_state": {"method": "r²SCAN", "program": "dft", "energy_above_hull_meV_per_atom": 66, "magnetic_order": "ferromagnetic", "kind_of_order_is_decided_in_this_method": false}, "notes_on_the_results": {"notes": ["Spin–orbit coupling is added to the collinear state by second variation. In r²SCAN the spin moments within atomic spheres are Ni1 0.27, Ni2 0.29 μB.", "The easiest direction comes out as a. Spins along c cost 0.0050 meV per magnetic atom more, and along b, the hardest, 0.0256. The barrier between the first two is K = 0.0362 MJ/m³, to within about 0.0198 from the k-points and how they are summed. K is too near its error, so which direction is easier isn't settled.", "In meV per magnetic atom, the energy along c less that along a is made of −0.0005 from spin–orbit coupling in second variation with smearing, +0.0054 from removing the smearing and +0.0000 from the dipolar fields between the atoms (without a sample's shape). Half the change in each element's spin–orbit energy is Ni −0.0007, Cu −0.0001, Zn +0.0001. That splits what two elements cause together equally between them, and would add up to the first part if second order were exact. Here the shares add up to −0.0007, which is far from it, so they are at best a rough guide to which element causes the anisotropy.", "Orbital moments are means over a site's atoms, projected on orthogonalised (Löwdin) atomic orbitals, in second variation, and positive where parallel to the atom's spin.", "The anisotropy field 2|K|/M would be 0.64 T and the hardness 1.50, but no field, magnetic hardness or energy product is given as a value, since K's sign isn't settled.", "The dipolar part is summed over the spin density of the run without spin–orbit coupling. It leaves out each atom's field on itself, taking an atom to be all the points that lie nearest to it.", "In its projected form, r²SCAN sees the spin density only along the direction that is being tested, so a tilt of the spins away from that direction has no exchange field. Symmetry lets the spins cant when they lie along some of these directions. The projected form leaves out the energy of that canting, which can exceed the whole anisotropy, and reverse its sign.", "The finest k-mesh has 3,456 points. The directions' energies are summed on it by tetrahedra, which have no smearing but converge more slowly with the k-mesh. The density, the spin and orbital moments and the elements' shares have a Gaussian smearing of 0.1 eV. The PAW data and the cutoff, of 528 eV, are the defaults of the DFT code.", "The remaining notes are on the crystal's structure and ground state.", "The magnetic order is undecided, since the lowest states are too close to rank with confidence. DFT often gives a metal weak moments that the real one lacks, so this one's may not be real."]}, "run_times": {"this_property": ["r²SCAN single point (12 atoms, 432 k-points, spin-polarised): 18 s on 8 vCPUs (Intel Xeon).", "NumPy and SciPy, dipolar sum over the spin density: 3 s on 8 vCPUs (Intel Xeon).", "r²SCAN single point with force-theorem magnetic anisotropy, continued from the converged state (12 atoms, 432 k-points, 3,456-point k-mesh for the non-self-consistent bands, spin-polarised): 3.2 min on 8 vCPUs (Intel Xeon).", "Together these used 28 vCPU-minutes."]}}